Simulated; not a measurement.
{"formula": "NiPdAuSn", "space_group": "F-43m", "property": "Mössbauer parameters", "of": {"nucleus": "197Au"}, "method": {"name": "r²SCAN", "program": "dft", "known_error": "In our tests on ten salts, and no alloy, its splittings missed the measured ones by 0.4 mm/s on average, and by as much where they were small."}, "notes": ["The parameters are for atoms at rest. They are calculated with harder PAW data than usual. Velocities are for the γ ray of 77.3 keV.", "The values leave out spin–orbit coupling."], "structure": {"cell": {"a": 6.315}, "sites": [["Ni", "4a", 0, 0, 0], ["Pd", "4b", 0.5, 0.5, 0.5], ["Au", "4c", 0.25, 0.25, 0.25], ["Sn", "4d", 0.75, 0.75, 0.75]], "relaxed_in": "r²SCAN", "starting_structure": "a calculated one from the Open Quantum Materials Database"}, "values": {"sites": {"Au": {"isomer_shift_mm_per_s": null, "quadrupole_splitting_mm_per_s": 0}}}, "ground_state": {"method": "r²SCAN", "program": "dft", "energy_above_hull_meV_per_atom": 96, "magnetic_order": "none"}, "notes_on_the_results": {"notes": ["At Au the isomer shift comes out as +0.68 mm/s.", "By Löwdin's projections, Au's d orbitals hold 9.70 electrons. These counts move charge from anions to cations, so they compare only between sites with like neighbours, and to about 0.03 electron.", "The isomer shift is against a source in Pt, from the density at the nucleus by a straight line that is fitted to the measured shifts of 12 sites. It misses those by nearly a fifth of their range, so the shift isn't given as a value."]}, "run_times": {"this_property": ["r²SCAN single point with electric field gradients, 2 runs (4 atoms, 800 eV cutoff): 55 s (18×18×18 k-mesh) and 2.0 min (25×25×25 k-mesh) on 4 vCPUs (Intel Xeon).", "r²SCAN single point (4 atoms, 15×15×15 k-mesh): 24 s on 4 vCPUs (Intel Xeon).", "Together these used 13 vCPU-minutes."]}}